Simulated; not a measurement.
{"series": "Co(CH3C(O)CHC(CH2)O)(acac)* → Co(acac)* + CH3C(O)CHC(CH2)O* (acac is acetylacetonate, C5H7O2), on the clean faces of conductors", "what_changes": "the face", "about": "These values are gathered from the members' own records, and the series may have further members that aren't given here. A pair of members is compared in the methods that have both. The methods disagree on it if two put it in opposite orders, each by more than any stated margin, and it's otherwise too close to tell if one is within that margin. Signs are counted likewise. A percentage is null where the mean size is within the margin. Agreement between methods doesn't show that they're right.", "quantities": [{"quantity": "the reaction's energy, in eV", "methods_and_checks": ["Plane-wave PAW DFT. rev-vdW-DF2 made the structures and vibrations, from starts that learned potentials proposed, and r²SCAN+rVV10, optB88-vdW and RPBE are single points on those structures. optB88-vdW is close kin to rev-vdW-DF2, so their agreement shows little, and RPBE has no dispersion, so it binds large fragments too weakly. A star marks what is adsorbed. Each fragment is alone in its cell on a clean face, where a film that grows is crowded and rough. Energies are electronic, with no zero-point energy unless they say so. Against 9 binding energies of H, O and small molecules on Ru, Rh and Ir, derived from measurements, the mean absolute error was 0.33 eV (29% of the mean size) in rev-vdW-DF2, 0.49 (43%) in r²SCAN+rVV10, 0.33 (29%) in optB88-vdW and 0.29 (25%) in RPBE. In rev-vdW-DF2, all of them were too strong. RPBE's error is mostly that of NH₃ and two alkanes, which it binds too weakly or not at all. In rev-vdW-DF2, 7 differences between them of over 0.2 eV (0.61 on average) were 25% off, and 100% had the right sign. So rev-vdW-DF2 missed our pass mark (0.2 eV and 25%, with differences under 50% off and 85% right in sign). Trends between faces are barely tested. No measured case had a halogen, a precursor or a large ligand, or was on Mo or a compound. In all 26 whole reactions that were checked against tabulated enthalpies (of metal halides, carbonyls and RuO₄), all four methods put the way from the gaseous precursor to the film too far uphill, by a mean 1.6 to 1.9 eV a molecule (47% to 57% of the mean size). Their spread doesn't show this error, and how it's shared among the steps is unknown."], "members": [{"member": "Co(0001)", "note": "Co(CH3C(O)CHC(CH2)O)(acac)* changes the cell's moment by -1.7 μB in rev-vdW-DF2, but by +1.0 in r²SCAN+rVV10, so their magnetic states may differ.", "rev-vdW-DF2": 0.42, "r²SCAN+rVV10": 0.27, "optB88-vdW": 0.57, "RPBE": 0.26}, {"member": "CoAl(110)", "note": "Co(CH3C(O)CHC(CH2)O)(acac)* had the program's warning on its electronic state: unconfirmed nonmagnetic state. Co(acac)* has a moment, but r²SCAN+rVV10 would make the whole slab a magnet. So that method ran without spin, and its energy includes rev-vdW-DF2's change with spin, of -0.55 eV. Co(acac)* had the program's warning on its electronic state: lower energy magnetic state.", "rev-vdW-DF2": -0.45, "optB88-vdW": -0.27, "RPBE": -0.25}, {"member": "CoSi(100)", "note": "Co(acac)* has a moment, but r²SCAN+rVV10 would make the whole slab a magnet. So that method ran without spin, and its energy includes rev-vdW-DF2's change with spin, of -0.03 eV.", "rev-vdW-DF2": -0.69, "r²SCAN+rVV10": -0.49, "optB88-vdW": -0.56, "RPBE": -0.7}, {"member": "CoSi₂(111)", "rev-vdW-DF2": -0.84, "r²SCAN+rVV10": -0.82, "optB88-vdW": -0.74, "RPBE": -1.0}]}, {"quantity": "the barrier, as the rise from the reactants to the highest of them, the top and the products, in eV", "methods_and_checks": ["Plane-wave PAW DFT. rev-vdW-DF2 made the structures and vibrations, from starts that learned potentials proposed, and r²SCAN+rVV10, optB88-vdW and RPBE are single points on those structures. optB88-vdW is close kin to rev-vdW-DF2, so their agreement shows little, and RPBE has no dispersion, so it binds large fragments too weakly. A star marks what is adsorbed. Each fragment is alone in its cell on a clean face, where a film that grows is crowded and rough. Energies are electronic, with no zero-point energy unless they say so. Against 15 barriers of small molecules on Ru, Rh, Ir and NiAl, derived from measurements (three are those of functionals that match molecular beams, one of them RPBE), the mean absolute error was 0.41 eV (46% of the mean size) in rev-vdW-DF2, 0.50 (55%) in r²SCAN+rVV10, 0.35 (39%) in optB88-vdW and 0.16 (18%) in RPBE. On average rev-vdW-DF2 put the 7 from the gas 0.56 eV (77%) too low, the 5 splittings on the surface 0.29 eV (31%) too low and the 3 recombinations 0.28 eV (22%) too high. In rev-vdW-DF2, 29 differences between them of over 0.2 eV (0.87 on average) were 58% off, and 86% had the right sign. So rev-vdW-DF2 missed our pass mark (0.2 eV and 25%, with differences under 50% off and 85% right in sign). RPBE met it. Trends between faces are barely tested. No measured case had a halogen, a precursor or a large ligand, or was on Mo or a silicide. In all 26 whole reactions that were checked against tabulated enthalpies (of metal halides, carbonyls and RuO₄), all four methods put the way from the gaseous precursor to the film too far uphill, by a mean 1.6 to 1.9 eV a molecule (47% to 57% of the mean size). Their spread doesn't show this error, and how it's shared among the steps is unknown."], "members": [{"member": "Co(0001)", "note": "On the lowest proposed path DFT found no saddle, and its products relaxed straight back to the reactants. The path may rise further, so the barrier is a lower bound for it. Co(CH3C(O)CHC(CH2)O)(acac)* changes the cell's moment by -1.7 μB in rev-vdW-DF2, but by +1.0 in r²SCAN+rVV10, so their magnetic states may differ. The top changes the cell's moment by -0.2 μB in rev-vdW-DF2, but by +2.8 in r²SCAN+rVV10, so their magnetic states may differ.", "rev-vdW-DF2": 0.75, "r²SCAN+rVV10": 0.29, "optB88-vdW": 0.84, "RPBE": 0.73}, {"member": "CoAl(110)", "note": "The reactants are still whole on both sides of this saddle, so it only changes how they're bound. Co(CH3C(O)CHC(CH2)O)(acac)* had the program's warning on its electronic state: unconfirmed nonmagnetic state. Co(acac)* has a moment, but r²SCAN+rVV10 would make the whole slab a magnet. So that method ran without spin, and its energy includes rev-vdW-DF2's change with spin, of -0.55 eV. Co(acac)* had the program's warning on its electronic state: lower energy magnetic state. The top has a moment, but r²SCAN+rVV10 would make the whole slab a magnet. So that method ran without spin, and its energy includes rev-vdW-DF2's change with spin, of -0.22 eV. ", "rev-vdW-DF2": 0.68, "optB88-vdW": 0.66, "RPBE": 0.25}, {"member": "CoSi(100)", "note": "Co(acac)* has a moment, but r²SCAN+rVV10 would make the whole slab a magnet. So that method ran without spin, and its energy includes rev-vdW-DF2's change with spin, of -0.03 eV. The top has a moment, but r²SCAN+rVV10 would make the whole slab a magnet. So that method ran without spin, and its energy includes rev-vdW-DF2's change with spin, of -0.14 eV. ", "rev-vdW-DF2": 1.09, "optB88-vdW": 1.19, "RPBE": 0.95}, {"member": "CoSi₂(111)", "note": "On a rigid slab the saddle has no imaginary mode, so its lowest one is left out of the rates. ", "rev-vdW-DF2": 0.05, "r²SCAN+rVV10": 0.16, "optB88-vdW": 0.0, "RPBE": 0.0}]}]}